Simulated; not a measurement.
{"formula": "C16H6O10Ti2", "space_group": "I4_122", "property": "band gap", "method": {"name": "HSE06, without phonons or spin–orbit coupling, but for the values that name the coupling", "program": "dft", "known_error": "In our tests on 25 oxides of early transition metals to which it gave 2 to 4 eV, HSE06 missed the measured gap, mostly an edge of absorption, by 0.4 eV on average, and was usually too wide."}, "notes": ["Coordinates of k are in the reciprocal axes of the conventional cell."], "values": {"band_gap_eV": 3.43, "gap_type": "direct", "valence_top_at": "Γ", "conduction_bottom_at": "Γ", "least_direct_gap_eV": 3.43, "band_gap_with_spin_orbit_eV": 3.43}, "structure": {"cell": {"a": 15.1, "c": 11.96}, "sites": [["Ti", "8e", 0.1974, 0.8026, 0], ["H", "8c", 0, 0, 0.113], ["H", "16g", 0.0689, 0.6246, 0.8282], ["C", "8c", 0, 0, 0.2034], ["C", "8c", 0, 0, 0.4385], ["C", "16g", 0.0391, 0.569, 0.8711], ["C", "16g", 0.0409, 0.5679, 0.9875], ["C", "16g", 0.0897, 0.6392, 0.0467], ["O", "8f", 0.7569, 0.25, 0.125], ["O", "16g", 0.1025, 0.7108, 0.9933], ["O", "16g", 0.1163, 0.6237, 0.1441]], "relaxed_in": "r²SCAN+rVV10", "starting_structure": "a measured one from the Crystallography Open Database"}, "ground_state": {"method": "r²SCAN+rVV10", "program": "dft", "energy_above_hull_meV_per_atom": 183, "band_gap_eV": 2.65, "magnetic_order": "none"}, "notes_on_the_results": {"notes": ["The valence bands are as high at the zone-boundary point k = (1, 0, 0), to within 0.01 eV.", "Spin–orbit coupling doesn't change the gap in r²SCAN on this structure, and so is taken not to change HSE06's."]}, "run_times": {"this_property": ["HSE06 single point with band energies (68 atoms, 2×2×2 k-mesh, bands at 2 k-points): 56 s on 32 vCPUs (AMD EPYC).", "r²SCAN single point (68 atoms, 2×2×2 k-mesh): 27 s on 4 vCPUs (AMD EPYC).", "r²SCAN single point (68 atoms, 32 k-points): 14 s on 16 vCPUs (AMD EPYC).", "r²SCAN single point with band energies, 3 runs (68 atoms, 2×2×2 k-mesh): from 23 s (bands at 11 k-points) to 40 s (bands at 22 k-points) on 16 vCPUs (AMD EPYC), summing to 95 s.", "r²SCAN+SOC single point with band energies (68 atoms, 2×2×2 k-mesh, with a search for the band edges over many further k-points): 4.1 min on 16 vCPUs (AMD EPYC).", "Together these used 2.1 vCPU-hours.", "Of these, the runs added for a study of the band edges with spin–orbit coupling (methods run: r²SCAN, r²SCAN+SOC) used 97 vCPU-minutes.", "A calculation may also rest on runs that weren't added for it."]}}